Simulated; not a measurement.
{"material": "Cu₃Au(111) on Al-ended Ti₂AlN(0001) (211 MAX structure)", "family": "metal films on ceramics with which they would react", "design": {"metal": "Cu3Au(111)", "substrate": "Ti2AlN(0001):Al"}, "interface": "Cu₃Au(111) on Al-ended Ti₂AlN(0001) (211 MAX structure)", "metal_structure": "L1₂", "model": "A clean film on a clean face, at 0 K. It is strained to a common cell with at least six of its atoms to a layer, and never to a smaller one or a multiple of that, even where the two lattices match, so it usually meets the face at many different sites. The work of adhesion is the work to part them, or twice the metal's surface energy if that is less. The contact angle follows from it by the Young–Dupré equation.", "method": "r²SCAN+rVV10 with PAW at 450 eV, in the DFT code. The learned potential PET-MAD searched for the face's reconstruction and the film's placing, and DFT relaxed the lowest that it found, with the ceramic's lower half held and the film's outer layers rigid. There is no dipole correction. Each material's crystal and surface energy, and an insulator's band edges, were calculated once beforehand, and aren't among this design's timed runs.", "check_against_measurements": {"summary": "This method failed its check. On 45 pairs that would react, changes in the work of adhesion were 1.3 J/m² from those of liquid drops, mostly read at second hand, where 0.45 was allowed and predicting none gives 0.94. Under half of the large changes had the right sign. The drops' works were divided by 0.78, for temperature. A real drop lies on the products of its reaction, while this film lies on the unreacted crystal. The angle was not scored, and the height and any barrier are unchecked.", "properties": {}}, "warnings": ["This face's ending names its highest atoms, or an ionic crystal's highest cation, which needn't make up its whole outer plane.", "The film is perfectly ordered, and none of its elements is let gather at a face. Its contact angle is only formal."], "work_of_adhesion_J_per_m2": 3.09, "work_to_part_J_per_m2": 3.09, "work_to_part_before_sides_relax_J_per_m2": 3.28, "work_to_part_by_PET_MAD_J_per_m2": 2.57, "given_back_as_sides_relax_J_per_m2": {"film": 0.13, "ceramic": 0.05}, "contact_angle_degrees": 26, "metal_surface_energy_J_per_m2": 1.63, "ceramic_surface_energy_mean_of_both_faces_J_per_m2": 2.55, "first_layer_above_highest_ceramic_atom_angstrom": 2.08, "first_layer_to_nearest_ceramic_atom": {"Au–Al": {"least_angstrom": 2.46, "mean_angstrom": 2.52, "film_atoms": 4, "film_atoms_near_the_least": 4, "near_means_within_angstrom": 0.35}, "Au–Ti": {"least_angstrom": 4.25, "mean_angstrom": 4.47, "film_atoms": 4, "film_atoms_near_the_least": 3, "near_means_within_angstrom": 0.35}, "Au–N": {"least_angstrom": 5.52, "mean_angstrom": 5.57, "film_atoms": 4, "film_atoms_near_the_least": 4, "near_means_within_angstrom": 0.35}, "Cu–Al": {"least_angstrom": 2.4, "mean_angstrom": 2.5, "film_atoms": 12, "film_atoms_near_the_least": 12, "near_means_within_angstrom": 0.35}, "Cu–Ti": {"least_angstrom": 4.29, "mean_angstrom": 4.46, "film_atoms": 12, "film_atoms_near_the_least": 10, "near_means_within_angstrom": 0.35}, "Cu–N": {"least_angstrom": 5.47, "mean_angstrom": 5.64, "film_atoms": 12, "film_atoms_near_the_least": 10, "near_means_within_angstrom": 0.35}}, "in_the_top_angstrom_of_a_cell_of_the_bare_face": "1 Al", "area_angstrom2": 99.4, "film_principal_strains": [0.0192, 0.0192], "angle_as_laid_between_film_shortest_in_plane_bond_and_face_shortest_repeat_degrees": 13.9, "k_mesh": [3, 3, 1], "crystals": ["Ti₂AlN is indexed in P63/mmc, with a = 2.971 Å, c = 13.601 Å, as DFT relaxed it. It started from the Materials Project's entry mp-4978, which PET-MAD relaxed first.", "Cu₃Au is indexed in Pm-3m, with a = 3.716 Å, as DFT relaxed it. It started from the Crystallography Open Database's entry 9013496, which PET-MAD relaxed first."], "structure_relaxed_by_PET_MAD": {"cell_angstrom": [[-2.971, 10.292, 0.0], [-7.427, -7.719, 0.0], [0.0, 0.0, 30.896]], "elements": ["Al", "Al", "Al", "Al", "Al", "Al", "Al", "Al", "Al", "Al", "Al", "Al", "Al", "Ti", "Ti", "Ti", "Ti", "Ti", "Ti", "Ti", "Ti", "Ti", "Ti", "Ti", "Ti", "Ti", "N", "N", "N", "N", "N", "N", "N", "N", "N", "N", "N", "N", "N", "Ti", "Ti", "Ti", "Ti", "Ti", "Ti", "Ti", "Ti", "Ti", "Ti", "Ti", "Ti", "Ti", "Al", "Al", "Al", "Al", "Al", "Al", "Al", "Al", "Al", "Al", "Al", "Al", "Al", "Ti", "Ti", "Ti", "Ti", "Ti", "Ti", "Ti", "Ti", "Ti", "Ti", "Ti", "Ti", "Ti", "N", "N", "N", "N", "N", "N", "N", "N", "N", "N", "N", "N", "N", "Ti", "Ti", "Ti", "Ti", "Ti", "Ti", "Ti", "Ti", "Ti", "Ti", "Ti", "Ti", "Ti", "Cu", "Cu", "Cu", "Cu", "Cu", "Cu", "Cu", "Cu", "Cu", "Cu", "Cu", "Cu", "Au", "Au", "Au", "Au", "Cu", "Cu", "Cu", "Cu", "Cu", "Cu", "Cu", "Cu", "Cu", "Cu", "Cu", "Cu", "Au", "Au", "Au", "Au", "Cu", "Cu", "Cu", "Cu", "Cu", "Cu", "Cu", "Cu", "Cu", "Cu", "Cu", "Cu", "Au", "Au", "Au", "Au", "Cu", "Cu", "Cu", "Cu", "Cu", "Cu", "Cu", "Cu", "Cu", "Cu", "Cu", "Cu", "Au", "Au", "Au", "Au"], "positions_angstrom": [[-8.836, -1.826, 16.85], [-7.279, 1.027, 16.787], [-5.957, 3.563, 16.809], [-4.36, 6.002, 16.793], [-7.59, -4.312, 16.788], [-5.916, -1.668, 16.848], [-4.492, 0.926, 16.857], [-2.993, 3.384, 16.783], [-9.01, 3.554, 16.842], [-4.456, -4.237, 16.868], [-2.975, -1.859, 16.798], [-1.639, 0.781, 16.835], [-2.778, 8.403, 16.849], [-7.419, -0.848, 14.618], [-5.927, 1.744, 14.587], [-4.453, 4.294, 14.576], [-2.944, 6.843, 14.598], [-5.952, -3.427, 14.616], [-4.457, -0.853, 14.611], [-2.988, 1.707, 14.593], [-1.498, 4.282, 14.579], [-7.442, 4.31, 14.614], [-5.937, 6.846, 14.597], [-1.478, -0.885, 14.625], [-7.46, -6.006, 14.612], [-8.902, 1.731, 14.626], [-8.903, 0.009, 13.446], [-7.43, 2.584, 13.44], [-5.949, 5.146, 13.426], [-4.45, 7.709, 13.442], [-7.427, -2.569, 13.442], [-5.941, 0.006, 13.443], [-4.455, 2.577, 13.413], [-2.97, 5.145, 13.413], [-5.958, -5.143, 13.448], [-4.46, -2.573, 13.448], [-2.966, -0.013, 13.445], [-1.496, 2.567, 13.423], [-7.43, -7.724, 13.457], [-8.904, -1.71, 12.264], [-7.427, 0.86, 12.271], [-5.951, 3.434, 12.26], [-4.457, 6.006, 12.258], [-7.428, -4.29, 12.266], [-5.941, -1.716, 12.273], [-4.456, 0.848, 12.264], [-2.972, 3.425, 12.252], [-8.921, 3.43, 12.276], [-4.467, -4.287, 12.27], [-2.971, -1.721, 12.273], [-1.486, 0.844, 12.272], [-2.967, 8.576, 12.277], [-7.427, -0.858, 10.035], [-5.942, 1.715, 10.035], [-4.456, 4.288, 10.035], [-2.971, 6.861, 10.035], [-5.942, -3.431, 10.035], [-4.456, -0.858, 10.035], [-2.971, 1.715, 10.035], [-1.485, 4.288, 10.035], [-7.427, 4.288, 10.035], [-5.942, 6.861, 10.035], [-1.485, -0.858, 10.035], [-7.427, -6.004, 10.035], [-8.913, 1.715, 10.035], [-8.915, -1.714, 7.791], [-7.429, 0.859, 7.791], [-5.944, 3.432, 7.791], [-4.458, 6.005, 7.791], [-7.429, -4.287, 7.791], [-5.944, -1.714, 7.791], [-4.458, 0.859, 7.791], [-2.973, 3.432, 7.791], [-8.915, 3.432, 7.791], [-4.458, -4.287, 7.791], [-2.973, -1.714, 7.791], [-1.487, 0.859, 7.791], [-2.973, 8.578, 7.791], [-8.915, 0.002, 6.629], [-7.43, 2.575, 6.629], [-5.944, 5.148, 6.629], [-4.459, 7.721, 6.629], [-7.43, -2.571, 6.629], [-5.944, 0.002, 6.629], [-4.459, 2.575, 6.629], [-2.973, 5.148, 6.629], [-5.944, -5.144, 6.629], [-4.459, -2.571, 6.629], [-2.973, 0.002, 6.629], [-1.488, 2.575, 6.629], [-0.002, 0.002, 6.629], [-7.429, -0.856, 5.5], [-5.944, 1.717, 5.5], [-4.458, 4.29, 5.5], [-2.973, 6.863, 5.5], [-5.944, -3.429, 5.5], [-4.458, -0.856, 5.5], [-2.973, 1.717, 5.5], [-1.487, 4.29, 5.5], [-7.429, 4.29, 5.5], [-5.944, 6.863, 5.5], [-1.487, -0.856, 5.5], [-7.429, -6.002, 5.5], [-8.915, 1.717, 5.5], [-17.277, 7.35, 18.985], [-13.689, 11.528, 19.129], [-15.891, 2.382, 18.939], [-12.024, 6.454, 18.868], [-19.03, 5.582, 19.152], [-15.566, 9.615, 18.926], [-17.64, 0.512, 18.94], [-13.742, 4.502, 18.921], [-16.527, 4.837, 18.902], [-13.106, 9.045, 18.915], [-15.049, 0.002, 18.895], [-11.216, 3.923, 19.044], [-16.734, -2.036, 18.937], [-13.189, 1.986, 18.943], [-18.554, 3.014, 19.02], [-14.724, 6.944, 18.85], [-16.566, -0.505, 21.11], [-12.804, 3.37, 21.133], [-17.996, 4.542, 21.17], [-14.382, 8.455, 21.089], [-10.944, 5.348, 21.12], [-14.683, 1.396, 21.105], [-12.522, 10.415, 21.173], [-16.158, 6.503, 21.107], [-15.817, -3.1, 21.164], [-12.176, 0.772, 21.15], [-17.292, 2.049, 21.13], [-13.571, 5.94, 21.081], [-11.76, 7.886, 21.082], [-15.38, 3.956, 21.086], [-10.241, 2.715, 21.182], [-13.992, -1.201, 21.088], [-17.301, -3.525, 23.251], [-13.588, 0.334, 23.251], [-18.787, 1.621, 23.251], [-15.073, 5.48, 23.251], [-15.445, -1.595, 23.251], [-11.731, 2.264, 23.251], [-16.93, 3.55, 23.251], [-13.216, 7.41, 23.251], [-18.044, -0.952, 23.251], [-14.33, 2.907, 23.251], [-19.53, 4.194, 23.251], [-15.816, 8.053, 23.251], [-17.673, 6.123, 23.251], [-13.959, 9.983, 23.251], [-16.187, 0.978, 23.251], [-12.474, 4.837, 23.251], [-17.301, 7.624, 25.396], [-13.588, 11.484, 25.396], [-15.816, 2.478, 25.396], [-12.102, 6.338, 25.396], [-19.158, 5.695, 25.396], [-15.445, 9.554, 25.396], [-17.673, 0.549, 25.396], [-13.959, 4.408, 25.396], [-16.559, 5.051, 25.396], [-12.845, 8.911, 25.396], [-15.073, -0.094, 25.396], [-11.36, 3.765, 25.396], [-16.93, -2.024, 25.396], [-13.216, 1.835, 25.396], [-18.416, 3.122, 25.396], [-14.702, 6.981, 25.396]]}, "structure_relaxed_by_DFT": {"cell_angstrom": [[-2.971, 10.292, 0.0], [-7.427, -7.719, 0.0], [0.0, 0.0, 30.896]], "elements": ["Al", "Al", "Al", "Al", "Al", "Al", "Al", "Al", "Al", "Al", "Al", "Al", "Al", "Ti", "Ti", "Ti", "Ti", "Ti", "Ti", "Ti", "Ti", "Ti", "Ti", "Ti", "Ti", "Ti", "N", "N", "N", "N", "N", "N", "N", "N", "N", "N", "N", "N", "N", "Ti", "Ti", "Ti", "Ti", "Ti", "Ti", "Ti", "Ti", "Ti", "Ti", "Ti", "Ti", "Ti", "Al", "Al", "Al", "Al", "Al", "Al", "Al", "Al", "Al", "Al", "Al", "Al", "Al", "Ti", "Ti", "Ti", "Ti", "Ti", "Ti", "Ti", "Ti", "Ti", "Ti", "Ti", "Ti", "Ti", "N", "N", "N", "N", "N", "N", "N", "N", "N", "N", "N", "N", "N", "Ti", "Ti", "Ti", "Ti", "Ti", "Ti", "Ti", "Ti", "Ti", "Ti", "Ti", "Ti", "Ti", "Cu", "Cu", "Cu", "Cu", "Cu", "Cu", "Cu", "Cu", "Cu", "Cu", "Cu", "Cu", "Au", "Au", "Au", "Au", "Cu", "Cu", "Cu", "Cu", "Cu", "Cu", "Cu", "Cu", "Cu", "Cu", "Cu", "Cu", "Au", "Au", "Au", "Au", "Cu", "Cu", "Cu", "Cu", "Cu", "Cu", "Cu", "Cu", "Cu", "Cu", "Cu", "Cu", "Au", "Au", "Au", "Au", "Cu", "Cu", "Cu", "Cu", "Cu", "Cu", "Cu", "Cu", "Cu", "Cu", "Cu", "Cu", "Au", "Au", "Au", "Au"], "positions_angstrom": [[-8.81, -1.762, 16.862], [-7.29, 1.026, 16.788], [-5.965, 3.56, 16.806], [-4.352, 6.023, 16.797], [-7.582, -4.305, 16.796], [-5.909, -1.671, 16.839], [-4.466, 0.885, 16.866], [-2.983, 3.386, 16.79], [-9.001, 3.567, 16.833], [-4.468, -4.237, 16.866], [-2.957, -1.859, 16.8], [-1.597, 0.749, 16.825], [-2.787, 8.472, 16.838], [-7.416, -0.845, 14.608], [-5.919, 1.741, 14.591], [-4.446, 4.296, 14.571], [-2.943, 6.854, 14.602], [-5.945, -3.426, 14.606], [-4.447, -0.852, 14.604], [-2.976, 1.713, 14.598], [-1.492, 4.294, 14.586], [-7.428, 4.308, 14.608], [-5.931, 6.848, 14.595], [-1.471, -0.877, 14.612], [-7.448, -6.001, 14.603], [-8.897, 1.735, 14.612], [-8.899, 0.013, 13.441], [-7.421, 2.586, 13.438], [-5.94, 5.148, 13.426], [-4.443, 7.712, 13.438], [-7.423, -2.565, 13.441], [-5.933, 0.011, 13.442], [-4.447, 2.579, 13.419], [-2.963, 5.152, 13.418], [-5.949, -5.142, 13.444], [-4.451, -2.571, 13.446], [-2.96, -0.006, 13.442], [-1.489, 2.574, 13.428], [-7.423, -7.718, 13.445], [-8.901, -1.707, 12.262], [-7.419, 0.865, 12.268], [-5.942, 3.437, 12.259], [-4.451, 6.009, 12.258], [-7.424, -4.283, 12.264], [-5.936, -1.71, 12.265], [-4.45, 0.856, 12.261], [-2.965, 3.431, 12.255], [-8.912, 3.437, 12.27], [-4.459, -4.282, 12.264], [-2.966, -1.717, 12.267], [-1.483, 0.853, 12.268], [-2.963, 8.58, 12.27], [-7.427, -0.858, 10.035], [-5.942, 1.715, 10.035], [-4.456, 4.288, 10.035], [-2.971, 6.861, 10.035], [-5.942, -3.431, 10.035], [-4.456, -0.858, 10.035], [-2.971, 1.715, 10.035], [-1.485, 4.288, 10.035], [-7.427, 4.288, 10.035], [-5.942, 6.861, 10.035], [-1.485, -0.858, 10.035], [-7.427, -6.004, 10.035], [-8.913, 1.715, 10.035], [-8.915, -1.714, 7.791], [-7.429, 0.859, 7.791], [-5.944, 3.432, 7.791], [-4.458, 6.005, 7.791], [-7.429, -4.287, 7.791], [-5.944, -1.714, 7.791], [-4.458, 0.859, 7.791], [-2.973, 3.432, 7.791], [-8.915, 3.432, 7.791], [-4.458, -4.287, 7.791], [-2.973, -1.714, 7.791], [-1.487, 0.859, 7.791], [-2.973, 8.578, 7.791], [-8.915, 0.002, 6.629], [-7.43, 2.575, 6.629], [-5.944, 5.148, 6.629], [-4.459, 7.721, 6.629], [-7.43, -2.571, 6.629], [-5.944, 0.002, 6.629], [-4.459, 2.575, 6.629], [-2.973, 5.148, 6.629], [-5.944, -5.144, 6.629], [-4.459, -2.571, 6.629], [-2.973, 0.002, 6.629], [-1.488, 2.575, 6.629], [-0.002, 0.002, 6.629], [-7.429, -0.856, 5.5], [-5.944, 1.717, 5.5], [-4.458, 4.29, 5.5], [-2.973, 6.863, 5.5], [-5.944, -3.429, 5.5], [-4.458, -0.856, 5.5], [-2.973, 1.717, 5.5], [-1.487, 4.29, 5.5], [-7.429, 4.29, 5.5], [-5.944, 6.863, 5.5], [-1.487, -0.856, 5.5], [-7.429, -6.002, 5.5], [-8.915, 1.717, 5.5], [-17.296, 7.299, 18.969], [-13.733, 11.52, 19.125], [-15.915, 2.381, 18.938], [-12.026, 6.47, 18.859], [-19.069, 5.534, 19.131], [-15.62, 9.594, 18.912], [-17.63, 0.489, 18.94], [-13.708, 4.52, 18.911], [-16.536, 4.808, 18.88], [-13.161, 9.042, 18.903], [-15.059, 0.01, 18.912], [-11.183, 3.915, 19.021], [-16.714, -2.045, 18.922], [-13.215, 2.007, 18.93], [-18.598, 2.969, 18.983], [-14.744, 6.931, 18.821], [-16.584, -0.509, 21.09], [-12.793, 3.366, 21.102], [-17.992, 4.536, 21.122], [-14.405, 8.453, 21.058], [-10.961, 5.356, 21.078], [-14.685, 1.387, 21.086], [-12.531, 10.428, 21.14], [-16.159, 6.488, 21.074], [-15.838, -3.125, 21.131], [-12.196, 0.748, 21.114], [-17.293, 2.058, 21.1], [-13.573, 5.951, 21.05], [-11.774, 7.908, 21.044], [-15.366, 3.95, 21.046], [-10.254, 2.707, 21.151], [-14.021, -1.226, 21.058], [-17.304, -3.526, 23.191], [-13.59, 0.334, 23.191], [-18.789, 1.62, 23.191], [-15.076, 5.479, 23.191], [-15.447, -1.596, 23.191], [-11.733, 2.263, 23.191], [-16.932, 3.55, 23.191], [-13.219, 7.409, 23.191], [-18.047, -0.953, 23.191], [-14.333, 2.906, 23.191], [-19.532, 4.193, 23.191], [-15.818, 8.052, 23.191], [-17.675, 6.123, 23.191], [-13.962, 9.982, 23.191], [-16.19, 0.977, 23.191], [-12.476, 4.836, 23.191], [-17.304, 7.623, 25.336], [-13.59, 11.483, 25.336], [-15.818, 2.478, 25.336], [-12.105, 6.337, 25.336], [-19.161, 5.694, 25.336], [-15.447, 9.553, 25.336], [-17.675, 0.548, 25.336], [-13.962, 4.407, 25.336], [-16.561, 5.05, 25.336], [-12.847, 8.91, 25.336], [-15.076, -0.095, 25.336], [-11.362, 3.764, 25.336], [-16.932, -2.025, 25.336], [-13.219, 1.834, 25.336], [-18.418, 3.121, 25.336], [-14.704, 6.98, 25.336]]}, "notes_on_the_results": {"warnings": ["By PET-MAD's energies of known phases, these two would react, by 0.06 eV an atom. This is their contact before any new phase has grown."]}, "run_times": ["search of a film's placings with PET-MAD (168 atoms): 73 s on 16 vCPUs (AMD EPYC).", "r²SCAN+rVV10 relaxation of a slab, 5 runs (64 to 168 atoms): 50 to 1,399 s each on 16 vCPUs (AMD EPYC, Intel Xeon)."]}